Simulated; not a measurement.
{"formula": "SrB5O7F3", "space_group": "Cmc2_1", "property": "a calculation that gave no result", "of": {"calculation": "a switching path"}, "method": {"name": "a switching path, for the crystal as relaxed in r²SCAN", "program": "The DFT code for the ground state"}, "notes": ["The remaining notes are on the crystal's structure and ground state.", "The gap in r²SCAN is typically 20 to 30% too narrow, by our tests."], "caution": "The crystal's structure or ground state is in some doubt; see the notes after the results.", "structure": {"cell": {"a": 10.018, "b": 8.666, "c": 8.096}, "sites": [["Sr", "4a", 0, 0.2417, 0], ["B", "4a", 0, 0.1744, 0.3833], ["B", "8b", 0.1349, 0.3559, 0.5792], ["B", "8b", 0.2339, 0.2338, 0.3262], ["O", "4a", 0, 0.3082, 0.5037], ["O", "8b", 0.1145, 0.1765, 0.2761], ["O", "8b", 0.1493, 0.2881, 0.7417], ["O", "8b", 0.243, 0.3136, 0.471], ["F", "4a", 0, 0.0384, 0.481], ["F", "8b", 0.1316, 0.4806, 0.0928]], "relaxed_in": "r²SCAN", "starting_structure": "a calculated one from the Open Quantum Materials Database"}, "ground_state": {"method": "r²SCAN", "program": "dft", "energy_above_hull_meV_per_atom": 0, "magnetic_order": "none"}, "notes_on_the_results": {"notes": ["The polarisation would be the change from a reference, a non-polar structure halfway to the reversed crystal, and each near one that DFT was given couldn't be relaxed, or changed too far as it relaxed. The search went on to far references, which take a large shear, or a shift of over 1.2 Å for some atom or 0.56 Å as a root mean square. Their paths' values are printed only for comparison, since a real crystal may well not switch by so long a route. A far one, in space group C2/c, lies 312 meV per atom above the crystal. Its unrelaxed path's barrier is 456 meV per atom, and it carries 21.4 μC/cm². Of six far references that were found, DFT was given only the two that a learned potential, PET-OMat, chose after relaxing each itself. No value here is the potential's.", "The remaining notes are on the crystal's structure and ground state.", "The crystal's relaxation moved far from the starting structure."]}, "run_times": {"this_calculation": ["r²SCAN relaxation, 6 runs (32 atoms): from 6 s (24 k-points, 2 steps) to 50 s (32 k-points, 24 steps) on 16 vCPUs (AMD EPYC), summing to 2.1 min.", "r²SCAN single point, 3 runs (32 atoms): from 7 s (105 k-points) to 14 s (96 k-points) on 16 vCPUs (AMD EPYC), summing to 33 s.", "The learned potential PET-OMat, screening of polarisation-switching paths (32 atoms, 6 paths): 2.4 min on 4 vCPUs (AMD EPYC).", "r²SCAN single point with band energies (32 atoms, 30 k-points, bands at 71 k-points): 18 s on 16 vCPUs (AMD EPYC).", "r²SCAN single point with band energies (32 atoms, 30 k-points, bands at 5 k-points): 18 s on 4 vCPUs (AMD EPYC).", "r²SCAN single point with Berry-phase polarisation, 10 runs (32 atoms, 4×4×4 k-mesh): 10 to 15 s each on 16 vCPUs (AMD EPYC), summing to 2.1 min.", "r²SCAN single point with Berry-phase polarisation (32 atoms, 4×4×4 k-mesh): 46 s on 4 vCPUs (Intel Xeon).", "Together these used 95 vCPU-minutes."]}}